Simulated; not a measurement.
{"formula": "Gd6BiO12", "space_group": "R-3", "property": "magnetic moments under pressure", "method": {"name": "r²SCAN, from cells of slightly less and more volume with the shape and atoms relaxed, at 0 K", "program": "dft", "known_error": "In our tests of r²SCAN on three strongly magnetic metals, the net moment's fall with pressure was within 12% of the measured one in two of them, but three times too small in YFe₂, and in 29 crystals whose d ln m/d ln V was 1 or more, another meta-GGA found no magnetic order in half, and typically differed by a factor of two in the rest."}, "notes": ["The values leave out spin–orbit coupling.", "The remaining notes are on the crystal's structure and ground state.", "Without a U, r²SCAN can turn an insulating oxide or halide with moments into a metal.", "r²SCAN can choose the wrong magnetic order in a metal."], "structure": {"cell": {"a": 10.024, "c": 9.479}, "sites": [["Gd", "18f", 0.0464, 0.2571, 0.649], ["Bi", "3a", 0, 0, 0], ["O", "18f", 0.0348, 0.2225, 0.3997], ["O", "18f", 0.0418, 0.2, 0.8891]], "relaxed_in": "r²SCAN", "starting_structure": "a guess, made by putting other elements into another crystal's structure, and relaxing or resizing it with learned potentials"}, "values": {"log_moment_slope_with_log_volume": 0.07, "hydrostatic_bulk_modulus_GPa": 147}, "ground_state": {"method": "r²SCAN", "program": "dft", "energy_above_hull_meV_per_atom": 4, "magnetic_order": "ferromagnetic"}, "notes_on_the_results": {"notes": ["With 2% less and more volume (steps of 0.02 in ln V), and the shape and atoms relaxed, in the same magnetic order, the pressure changes by +3.07 and −2.81 GPa, which is a bulk modulus of 147 GPa. Each 1% of volume changes a by 0.33% and c by 0.34%.", "The integral of the spin density's size, which is 2.27 μB per atom, changes by −0.14% when squeezed and by +0.14% when stretched, so d ln m/d ln V is 0.07. The net moment doesn't change.", "The remaining notes are on the crystal's structure and ground state.", "The ground state's Fermi level lies about 0.1 eV below a gap of about 2.1 eV, with 1 hole between them for every 19 atoms."]}, "run_times": {"this_property": ["r²SCAN relaxation in a fixed cell, 5 runs (19 atoms, 325 k-points, spin-polarised): from 66 s (3 steps) to 4.5 min (4 steps) on 16 vCPUs, summing to 13 min."]}}